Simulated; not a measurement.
{"formula": "Er2CoGe2", "space_group": "C2/m", "property": "magnetic moments under pressure", "method": {"name": "r²SCAN, from cells of slightly less and more volume with the shape and atoms relaxed, at 0 K", "program": "our DFT code", "known_error": "In our tests of r²SCAN on three strongly magnetic metals, the net moment's fall with pressure was within 12% of the measured one in two of them, but three times too small in YFe₂, and in 29 crystals whose d ln m/d ln V was 1 or more, another meta-GGA found no magnetic order in half, and typically differed by a factor of two in the rest; none of those tests used our PAW files with 4f in the core."}, "notes": ["The remaining notes are on the crystal's structure and ground state.", "Er is calculated as trivalent, with its 4f electrons held in the core, so their moment and levels are left out. Its PAW file is pslibrary's, regenerated with an added f projector that was set by agreement with VASP.", "r²SCAN puts the magnetic metals Cr, Fe and Co too low in energy beside many of their compounds, so one that has been made can seem unstable, most of all where that element is among its competing phases."], "caution": "The crystal's structure or ground state is in some doubt; see the notes after the results.", "values": {"log_moment_slope_with_log_volume": 6.83, "hydrostatic_bulk_modulus_GPa": 96.4}, "structure": {"cell": {"a": 10.3, "b": 4.139, "c": 10.07, "beta": 117.36}, "sites": [["Er", "4i", 0.0081, 0, 0.3334], ["Er", "4i", 0.1896, 0, 0.1158], ["Co", "4i", 0.2745, 0, 0.6589], ["Ge", "4i", 0.3434, 0, 0.4391], ["Ge", "4i", 0.4849, 0, 0.1206]], "relaxed_in": "r²SCAN", "starting_structure": "a calculated one from the Materials Project"}, "ground_state": {"method": "r²SCAN", "program": "our DFT code", "energy_above_hull_meV_per_atom": 15, "magnetic_order_without_4f_moments": "antiferromagnetic"}, "notes_on_the_results": {"notes": ["With 2% less and more volume (steps of 0.02 in ln V), and the shape and atoms relaxed, in the same magnetic order, the pressure changes by +2.02 and −1.83 GPa, which is a bulk modulus of 96.4 GPa. Each 1% of volume changes a by 0.39%, b by 0.24% and c by 0.38%, and the angles too.", "The integral of the spin density's size, which is 0.25 μB per atom, changes by −14.55% when squeezed and by +12.77% when stretched, so d ln m/d ln V is 6.83.", "The remaining notes are on the crystal's structure and ground state.", "DFT often gives a metal weak moments, outside its 4f shells, that the real one lacks, so this one's may not be real."]}, "run_times": {"this_property": ["Our DFT code, r²SCAN relaxation in a fixed cell, 6 runs (20 atoms, 264 k-points, spin-polarised): from 2.5 min (4 steps) to 6.3 min (2 steps) on 16 vCPUs (AMD EPYC), summing to 24 min.", "Our DFT code, r²SCAN relaxation in a fixed cell, 3 runs (20 atoms, 264 k-points, spin-polarised): from 12 s (4 steps) to 14 s (5 steps) on one H100 GPU, summing to 37 s.", "Together these used 6.3 vCPU-hours and 37 s of an H100."]}}